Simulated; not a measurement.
{"formula": "Cs2NaVBr6", "space_group": "Fm-3m", "property": "magnetic ground state among collinear orders", "method": {"name": "r²SCAN+U+rVV10 (U = 1 eV on V)", "program": "dft", "known_error": "On oxides and halides with a U in our tests, it told rightly whether a magnet has a net moment or is an antiferromagnet in 158 of 184, missed measured ordered moments by 0.3 μB on average, and gave an order to 10 of 11 that really have none. Its competing phases and elements may have used any of our builds. Put on one zero, their energies agreed within 0.13 meV per atom in nine of ten, but about one magnetic run in fifty ended in another state."}, "notes": ["The moments are spins alone, and a site's is that within a sphere whose radius is about 0.4 of its atom's shortest bond.", "In our tests on five chlorides and bromides, the gap in r²SCAN with a U was up to 1.5 eV too narrow."], "caution": "Some of these results are doubtful; see the notes after them.", "structure": {"cell": {"a": 10.828}, "sites": [["Cs", "8c", 0.25, 0.25, 0.25], ["Na", "4a", 0, 0, 0], ["V", "4b", 0.5, 0.5, 0.5], ["Br", "24e", 0.2644, 0, 0]], "relaxed_in": "r²SCAN+U+rVV10 (U = 1 eV on V)", "starting_structure": "a calculated one from the Open Quantum Materials Database"}, "values": {"magnetic_order": "ferromagnetic", "kind_of_order_is_decided_in_this_method": false, "net_moment_μB_per_formula_unit": 2.0, "magnetisation_T": 0.073, "site_moments_μB": {"V": 1.85}, "list_of_orders": [{"order": "spins opposed in half of the V–V pairs at 7.66 Å", "energy_meV_per_magnetic_atom": -0.2}, {"order": "spins opposed in 2/3 of the V–V pairs at 7.66 Å", "energy_meV_per_magnetic_atom": -0.1}, {"order": "parallel spins", "energy_meV_per_magnetic_atom": 0}, {"order": "no moments", "energy_meV_per_magnetic_atom": 2014}]}, "ground_state": {"method": "r²SCAN+U+rVV10", "program": "dft", "energy_above_hull_meV_per_atom": 2}, "notes_on_the_results": {"notes": ["By their coarse meshes of k-points, the list's energies can be several meV off.", "The magnetic order is undecided, since the lowest states are too close to rank with confidence. One of them has opposed spins and no net moment, and the values are for another. The spins lie 7.7 Å or more apart and hardly couple, so they would be paramagnetic at all but the lowest temperatures.", "No state is clearly lower than this one, of those found from four collinear starts. The list's distances and energies, per V, are from rougher runs with fewer k-points, on the structure relaxed from parallel spins. With the full k-points, and relaxed only where that promised a gain, the best other state lies 0.2 meV per V lower. That is so slight that parallel spins are shown by convention. The gap depends on the order: in r²SCAN+U+rVV10 and on the same k-points, another state, with opposed spins and no net moment, has a gap that is 0.13 eV wider. In the list, the state at +2014 is a metal.", "The electrons with a U may settle in several states, and this is the lowest that a search found in this cell. The orbitals with a U have less symmetry than the starting structure, and the atoms were free to follow. A run that starts from free atoms' orbitals, with high parallel spins, ends instead in a metal. That lies 44 meV per atom above the lowest state that a search of the orbitals finds, with both on a starting guess that a learned potential had relaxed and DFT hadn't."]}}